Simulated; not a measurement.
{"formula": "HgCr2S4", "space_group": "Fd-3m", "property": "relaxed structure and ground state", "method": {"name": "optB86b-vdW", "program": "VASP 6.6.1", "in_general": "The crystal is relaxed with density functional theory in VASP, a plane-wave PAW code, using optB86b-vdW, a nonlocal van der Waals functional, with spin. DFT starts from a learned potential's guess (PET-MAD or PET-OMat) where that lies near the starting structure, and from the starting structure too where the guess goes far. A few collinear magnetic orders are tried wherever a moment survives, and the relaxation keeps the starting symmetry unless such an order lowers it. All this is at 0 K, for perfectly ordered crystals, without zero-point energy, spin–orbit coupling or a Hubbard U. VASP gives the energies, forces and stresses, and our own optimiser moves the atoms and the cell, with the stress corrected for the finite cutoff.", "caveats": ["This functional's exchange is a GGA's, which makes a magnetic insulator's gap far too narrow, or closes it. In our test rev-vdW-DF2 gave NiCl₂ 1.0 eV, where HSE06 gave 4.2.", "The ground state's runs didn't search the filling of the open d or f shell, so a state of lower energy, perhaps with a gap, may have been missed."]}, "notes": ["This functional's exchange is a GGA's, which makes a magnetic insulator's gap far too narrow, or closes it. In our test rev-vdW-DF2 gave NiCl₂ 1.0 eV, where HSE06 gave 4.2."], "values": {"volume_Å3_per_atom": 19.29, "density_g_per_cm3": 5.32, "formation_energy_eV_per_atom": -0.614, "band_gap_eV": 0.0, "magnetic_order": "ferromagnetic", "net_spin_moment_μB_per_formula_unit": 6.0, "largest_atomic_spin_moment_μB": 2.7}, "structure": {"origin_choice": 2, "cell": {"a": 10.261}, "sites": [["Hg", "8a", 0.125, 0.125, 0.125], ["Cr", "16d", 0.5, 0.5, 0.5], ["S", "32e", 0.2665, 0.2665, 0.2665]], "relaxed_in": "optB86b-vdW", "starting_structure": "a calculated one from the Materials Project", "before_relaxation": {"space_group": "Fd-3m", "origin_choice": 2, "cell": {"a": 10.3}, "sites": [["Hg", "8a", 0.125, 0.125, 0.125], ["Cr", "16d", 0.5, 0.5, 0.5], ["S", "32e", 0.2659, 0.2659, 0.2659]]}}, "notes_on_the_results": {"notes": ["Relaxed HgCr₂S₄: space group Fd-3m, 14 atoms in the primitive cell, 19.29 Å³ per atom, 5.32 g/cm³", "Neighbours: Hg has 4 S at 2.52 Å [HgS₄ tetrahedron]. Cr has 6 S at 2.41 Å [CrS₆ octahedron, angles 82 to 98°]. S has 3 Cr at 2.41 Å and 1 Hg at 2.52 Å. The shortest Cr–Cr distance is 3.63 Å.", "Formation energy: −0.614 eV per atom, from β-Hg (space group I4/mmm; optB86b-vdW puts this form 20 meV per atom lower than α-Hg), antiferromagnetic bcc Cr (space group Im-3m) and orthorhombic S₈ (space group Fddd).", "Magnetism: ferromagnetic, with a net moment of 6.00 μB per formula unit (μ₀M = 0.517 T). The moments within atomic spheres, whose radii are about 0.4 of each atom's shortest bond and so grow with it, are Cr 2.70, S −0.05 μB.", "This is the lowest state found from five collinear starts. On the structure relaxed from parallel spins, rougher runs with fewer k-points give the states these energies in meV per Cr, by the share of Cr–Cr pairs that are opposed: parallel, 0; 1/3 at 3.63 Å and 2/3 at 6.28 Å, +7.6; 2/3 at 3.63 Å and 1/3 at 6.28 Å, +36; 2/3 at 3.63 Å and 2/3 at 6.28 Å, +49. With each relaxed and with the full k-points, the best other state lies 6.6 meV per Cr higher. The gap depends on that small lead: on the k-points of the final runs in optB86b-vdW, the opposed order at +6.6 meV per Cr has a gap of about 0.7 eV, where this one has none. The list leaves out the state without moments, which lies at +1299.", "Band gap (optB86b-vdW): none, as the valence and conduction bands overlap, by at least 0.25 eV. The density of states at the Fermi level, averaged over about 0.1 eV, is 0.03 per eV per atom. Its spin polarisation is 66%, in favour of the majority spin. It only just counts as a half-metal: the majority spin has a gap of 0.80 eV, with the Fermi level 0.11 eV above the gap's lower edge. But the average reaches an edge of that gap, so the polarisation isn't a half-metal's 100% in the other spin, and the crystal may only be near one."]}, "run_times": {"this_calculation": ["VASP, optB86b-vdW single point, 6 runs (14 atoms): from 56 s (16 k-points, spin-polarised, light settings) to 3.2 min (5×5×5 k-mesh, spin-polarised, light settings) on 16 vCPUs, summing to 12 min.", "VASP, optB86b-vdW single point, 3 runs (28 atoms, spin-polarised): from 4.4 min (54 k-points, light settings) to 11 min (108 k-points) on 32 vCPUs, summing to 21 min.", "The learned potential PET-OMat, finite-difference Hessian to precondition DFT's relaxation, 2 runs: 9 s (14 atoms) and 11 s (28 atoms) on 4 vCPUs (AMD EPYC).", "VASP, optB86b-vdW relaxation (14 atoms, 4×4×4 k-mesh, spin-polarised, 3 steps): 10 min on 16 vCPUs (AMD EPYC).", "VASP, optB86b-vdW relaxation (28 atoms, 36 k-points, spin-polarised, 4 steps): 20 min on 32 vCPUs (AMD EPYC).", "VASP, optB86b-vdW single point with band energies (14 atoms, 6×6×6 k-mesh, bands at 94 k-points, spin-polarised): 13 min on 16 vCPUs (Intel Xeon).", "Together these used 31 vCPU-hours."]}}